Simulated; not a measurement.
{"formula": "Y3Pt2AuZn3", "space_group": "P-62m", "property": "orbital make-up of the electronic states", "method": {"name": "r²SCAN, with Löwdin's projections of the states", "program": "our DFT code", "known_error": "In our tests on 61 crystals, our DFT code and VASP agreed within 0.05 eV on a centre and 1 point on a share nine times in ten, but another choice of orbitals often changes a share by 10 to 60% of itself, and typically moves a centre by 0.1 eV, or by 0.3 for an early metal's d and 0.7 for a metal's p."}, "notes": ["Our DFT code projects the states on free atoms' orbitals, made orthogonal by Löwdin's method, and our own script averages over energy, so counts and shares are approximate.", "A shell's centre is the mean energy of the middle 80% of its filled states, over all its element's atoms, and its marks are the means around their 10% and 90% points. Its count includes its share of the bonds, so a formally empty shell has one too.", "In our tests against measurement (in arXiv:1505.05245 and arXiv:2007.11150), r²SCAN put the d states of Zn and Cd 1.6 to 3.2 eV too high.", "Energies are from the Fermi level, and states are counted down to −12 eV, or −17 for Y 4d and Zn 3d. A shell may have gaps between its marks, so its centre is a mean and needn't be a level. Weight in a distant band can pull a mark far out, and the centre too.", "Densities of states are of both spins, and are converged to about 5%, except beside narrow peaks and in dips. Those at the Fermi level are averaged over about 0.1 eV, so beside a steep edge they take in its tail.", "The rest of the states lies in shells that aren't named, such as most elements' outer s, or in no orbital, as between the atoms. Most metals' empty p shells aren't projected on, so their neighbours' counts and shares take in part of that weight.", "The d shell of Y is wide enough to take in part of the neighbours' states, so its weight in the filled states and at the Fermi level can be too high.", "These states are calculated without spin–orbit coupling, which would split Au 5d and Pt 5d."], "structure": {"cell": {"a": 7.308, "c": 3.849}, "sites": [["Y", "3f", 0.4095, 0, 0], ["Pt", "2d", "1/3", "2/3", 0.5], ["Au", "1a", 0, 0, 0], ["Zn", "3g", 0.7432, 0, 0.5]], "relaxed_in": "r²SCAN", "starting_structure": "a calculated one from the Open Quantum Materials Database"}, "values": {"filled_shells": {"Y 4d": {"electrons_per_atom": 2.3, "centre_eV": -2.66, "lower_mark_eV": -5.7, "upper_mark_eV": -0.2}, "Pt 5d": {"electrons_per_atom": 9.1, "centre_eV": -3.6, "lower_mark_eV": -4.5, "upper_mark_eV": -2.6}, "Au 5d": {"electrons_per_atom": 9.7, "centre_eV": -5.2, "lower_mark_eV": -6.7, "upper_mark_eV": -4.2}, "Zn 3d": {"electrons_per_atom": 10.0, "centre_eV": -7.36, "lower_mark_eV": -7.6, "upper_mark_eV": -6.9}}, "states_at_the_fermi_level_per_eV_per_atom": 0.65, "mean_states_per_eV_per_atom_in_ranges_from_the_fermi_level": {"−1.5 to 0 eV": 0.39, "−0.3 to 0 eV": 0.66, "0 to 0.3 eV": 0.66, "0 to 1.5 eV": 0.48}, "shares_at_the_fermi_level_percent": {"Y 4d": 53, "Pt 5d": 6, "Au 5d": 1, "the rest": 39}, "states_at_the_fermi_level_per_eV_per_atom_of_its_element": {"Y 4d": 1.04, "Pt 5d": 0.17, "Au 5d": 0.071, "Zn 3d": 0.007}}, "ground_state": {"method": "r²SCAN", "program": "our DFT code", "energy_above_hull_meV_per_atom": 7, "magnetic_order": "none"}, "notes_on_the_results": {"notes": ["Within 1.5 eV of the Fermi level the density of states, per eV and atom and averaged over about 0.1 eV, is highest (0.68) at −0.15 eV. It stays above half of that from −0.93 to +1.18 eV. Within 1.5 eV of the Fermi level it is lowest (0.18) at −1.30 eV."]}, "run_times": {"this_property": ["Our DFT code, r²SCAN single point with density of states (9 atoms, 324 k-points, 2,057-point k-mesh for the density of states): 23 s on 16 vCPUs (AMD EPYC)."]}}